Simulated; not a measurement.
{"formula": "PdGaTeO6", "space_group": "C2/c", "property": "electric field gradients and quadrupole couplings", "method": {"name": "r²SCAN", "program": "dft", "known_error": "In our tests on 74 crystals, none a known magnet or with a U, 83 quadrupole couplings lay typically 10% from the measured ones, but small ones can be far off, and in four salts with nearly degenerate d orbitals Fe's Mössbauer splittings were mostly 1.6 to 3 times too large."}, "notes": ["The gradients are for atoms at rest. Vzz is the tensor's principal value of largest size. A coupling is the size of eQVzz/h, for the isotope's tabulated quadrupole moment Q (Stone, IAEA, INDC(NDS)-0833, 2021). A site's number counts its element's sites in the structure's order.", "Spin–orbit coupling is left out, which can move the gradients at and beside Te. In our tests it moved some heavy elements' by next to nothing, and Bi's in Bi₂Se₃ by over half.", "The gradients are those of the magnetic state, whose order, uneven filling of the orbitals or slight distortion can give a site a gradient or an asymmetry that the structure's symmetry forbids. Where it makes a site's atoms differ, the largest is given. An NQR line leaves out the hyperfine field of that order, which would split it.", "The remaining notes are on the crystal's structure and ground state.", "r²SCAN can choose the wrong magnetic order, or give one to a crystal that really has none."], "caution": "The crystal's structure or ground state is in some doubt; see the notes after the results.", "values": {"sites": {"Pd": {"Vzz_1e21_V_per_m2": null}, "Ga": {"Vzz_1e21_V_per_m2": 4.11, "asymmetry": 0.36, "Vzz_axis": "at 78° to its shortest bond (to O)", "isotope": "69Ga", "quadrupole_coupling_size_MHz": 17.0, "highest_NQR_line_MHz": 8.68}, "Te": {"Vzz_1e21_V_per_m2": -9.3, "asymmetry": 0.44}, "O1": {"Vzz_1e21_V_per_m2": -13.7, "asymmetry": 0.73, "isotope": "17O", "quadrupole_coupling_size_MHz": 8.5, "highest_NQR_line_MHz": 2.35}, "O2": {"Vzz_1e21_V_per_m2": -14.1, "asymmetry": 0.7, "isotope": "17O", "quadrupole_coupling_size_MHz": 8.75, "highest_NQR_line_MHz": 2.43}, "O3": {"Vzz_1e21_V_per_m2": -12.8, "asymmetry": 0.76, "isotope": "17O", "quadrupole_coupling_size_MHz": 7.93, "highest_NQR_line_MHz": 2.18}}}, "structure": {"cell": {"a": 5.066, "b": 8.827, "c": 8.839, "beta": 91.9}, "sites": [["Pd", "4a", 0, 0, 0], ["Ga", "4e", 0, 0.3452, 0.25], ["Te", "4e", 0, 0.6792, 0.25], ["O", "8f", 0.1503, 0.4872, 0.8695], ["O", "8f", 0.1743, 0.1639, 0.8715], ["O", "8f", 0.189, 0.1888, 0.3639]], "relaxed_in": "r²SCAN", "starting_structure": "a calculated one from the Alexandria database"}, "ground_state": {"method": "r²SCAN", "program": "dft", "energy_above_hull_meV_per_atom": 85, "magnetic_order": "ferromagnetic", "kind_of_order_is_decided_in_this_method": false}, "notes_on_the_results": {"notes": ["In 10²¹ V/m², Vzz comes out as −9.6 (asymmetry 0.33) at Pd. That isn't given as a value, since it's what is left of large parts that cancel, on which our codes have disagreed.", "By Löwdin's projections, Ga's p orbital along the axis of Vzz holds 0.43 electrons, and the two across it 0.45 each on average. These counts move charge from anions to cations, so they compare only between sites with like neighbours, and to about 0.03 electron. In our tests an imbalance of under 0.2 electron followed the gradient poorly.", "The remaining notes are on the crystal's structure and ground state.", "The crystal's relaxation began in space group P-31c with 18 atoms in the primitive cell, and didn't keep that symmetry.", "The magnetic order is undecided, since the lowest states are too close to rank with confidence.", "The gap depends on the order: in r²SCAN and on the same k-points, another state, with opposed spins and no net moment, has a gap that is 0.27 eV wider.", "Without a U, the gap in r²SCAN of a compound with moments on an open d shell can be several times too narrow."]}, "run_times": {"this_property": ["r²SCAN single point with electric field gradients (36 atoms, 100 k-points, spin-polarised): 1.9 min on 16 vCPUs (AMD EPYC).", "r²SCAN single point (36 atoms, 100 k-points, spin-polarised): 1.9 min on 16 vCPUs (AMD EPYC).", "Together these used 60 vCPU-minutes."]}}